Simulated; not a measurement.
{"formula": "Ag5BS4", "space_group": "Pmmn", "property": "plasma frequency and Fermi velocity", "method": {"name": "r²SCAN", "program": "The DFT code and BoltzTraP2 26.3.1", "known_error": "In our tests on 28 metals, its plasma frequencies missed the measured ones by 13% in the median and were mostly too high, most of all in the magnets Fe and FeSn, at 1.7 and 2.6 times the measured."}, "notes": ["The remaining notes are on the crystal's structure and ground state.", "r²SCAN puts Cu's and Ag's filled d levels too high, so such a compound's gap is typically 0.6 to 1.1 eV too narrow, and can close."], "caution": "Some of these results are doubtful; see the notes after them.", "values": {"plasma_frequency_eV": null, "rms_fermi_velocity_1e5_m_per_s": null, "resistivity_times_mean_free_path_1e-16_ohm_m2": null}, "structure": {"origin_choice": 2, "cell": {"a": 7.204, "b": 9.196, "c": 5.579}, "sites": [["Ag", "2a", 0.25, 0.25, 0.0794], ["Ag", "8g", 0.0472, 0.0813, 0.7173], ["B", "2b", 0.25, 0.75, 0.7939], ["S", "4e", 0.25, 0.578, 0.9928], ["S", "4f", 0.5167, 0.25, 0.3828]], "relaxed_in": "r²SCAN", "starting_structure": "a calculated one from the Alexandria database"}, "ground_state": {"method": "r²SCAN", "program": "dft", "energy_above_hull_meV_per_atom": 26, "magnetic_order": "none"}, "notes_on_the_results": {"notes": ["BoltzTraP2 interpolated the bands from 4641 irreducible k-points. The sums over the Fermi surface are at 300 K, without spin–orbit coupling. The plasma frequency is Drude's, unscreened. All electrons are taken to have one mean free path λ, which isn't calculated. Correlations that make electrons heavier are left out. The figures below failed a check, so they are only a guide, and aren't given as values.", "The plasma frequency is 0.30 eV along a, 0.28 along b and 0.27 along c, with a root mean square of 0.29. The root-mean-square velocity is 2.34 × 10⁵ m/s. On their own k-mesh, these sums have 0.011 states per eV and atom at the Fermi level.", "The resistivity times λ is 1300 × 10⁻¹⁶ Ω m² along a, 1900 along b and 2000 along c, with a harmonic mean of 1700. A product of over 999 isn't given as a value, since it is only rough, and the k-mesh's noise can make it far too low.", "With under 0.02 states per eV and atom at the Fermi level the sums are unsure, since the k-meshes may miss or misjudge such small pockets of carriers. The valence and conduction bands overlap by next to nothing, if at all, so the number of carriers depends strongly on the temperature."]}, "run_times": {"this_property": ["r²SCAN single point with band energies, 18 runs (20 atoms, 120 k-points): from 13 s (bands at 45 k-points) to 64 s (bands at 774 k-points) on 16 vCPUs (AMD EPYC), summing to 12 min.", "BoltzTraP2, band interpolation and Boltzmann transport, 5 runs (20 atoms, 3 bands): from 2 s (108 irreducible k-points) to 15 s (1,716 irreducible k-points) on 4 vCPUs (AMD EPYC), summing to 27 s.", "BoltzTraP2, band interpolation and Boltzmann transport (20 atoms, 3 bands, 4,641 irreducible k-points): 3.0 min on 32 vCPUs (AMD EPYC).", "Together these used 5.0 vCPU-hours."]}}